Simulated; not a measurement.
{"formula": "Pd3S", "space_group": "Cmcm", "property": "relaxed structure and formation energy", "method": {"name": "r²SCAN", "program": "dft", "known_error": "On compounds other than oxides and halides in our tests, it missed measured formation enthalpies by 0.06 eV per atom and volumes by 1.6% on average."}, "notes": ["A learned potential took the relaxation's first steps, and DFT finished it. No distortion of lower symmetry was looked for, except any that an order of spins or orbitals brings, so the crystal may be unstable against one.", "The hull is built from a list of measured and predicted phases of these elements, in the same method. Most of those were relaxed by a learned potential and then loosely by DFT, which in a few left the potential's cell as it was.", "In our tests the cohesive energies of 22 transition metals missed by 0.4 eV per atom on average, and a compound carries its elements' errors in proportion.", "The states at the Fermi level are averaged over about 0.1 eV.", "A label such as Pd1 counts that element's sites, in the structure's order.", "Our list of phases has no other structure of this formula, so none was compared."], "structure": {"cell": {"a": 7.357, "b": 5.352, "c": 6.411}, "sites": [["Pd", "4a", 0, 0, 0], ["Pd", "8g", 0.1942, 0.3452, 0.25], ["S", "4c", 0, 0.6919, 0.25]], "relaxed_in": "r²SCAN", "before_relaxation": {"source": "a calculated one from the Materials Project", "space_group": "Cmcm", "cell": {"a": 7.369, "b": 5.35, "c": 6.416}, "sites": [["Pd", "4a", 0, 0, 0], ["Pd", "8g", 0.1947, 0.3459, 0.25], ["S", "4c", 0, 0.6917, 0.25]]}}, "values": {"formation_energy_eV_per_atom": -0.27, "energy_above_hull_meV_per_atom": 0, "cohesive_energy_eV_per_atom": 4.08, "band_gap_eV": 0.0, "states_at_fermi_level_per_eV_per_atom": 0.25, "unenhanced_sommerfeld_coefficient_mJ_per_K2_per_mol_of_atoms": 0.58, "density_g_per_cm3": 9.24, "volume_Å3_per_atom": 15.78, "magnetic_order": "none", "dimensions_of_bonding": 3, "is_polar": false, "nearest_neighbours_Å": {"Pd–S": 2.3}, "neighbours": {"Pd1": "2 S at 2.30 Å (180° apart) and 8 Pd (4 at 2.83 and 4 at 2.88 Å)", "Pd2": "2 S at 2.34 and 2.39 Å (148° apart) and 7 Pd at 2.80 to 2.88 Å", "S": "6 Pd (2 at 2.30, 2 at 2.34 and 2 at 2.39 Å)"}, "lowest_mixture_of_other_formulas": [{"formula": "Pd4S", "space_group": "P-42_1c", "share_of_atoms": 0.521, "formation_energy_eV_per_atom": -0.218, "structure_is_from": "the Materials Project"}, {"formula": "Pd16S7", "space_group": "I-43m", "share_of_atoms": 0.479, "formation_energy_eV_per_atom": -0.315, "structure_is_from": "the Materials Project"}], "energy_above_that_mixture_meV_per_atom": -5}, "measured": ["Measured on Pd3S (Ama2): density 9.57 g/cm³ (single crystal, calculated from measured cell, X-ray)."], "notes_on_the_results": {"notes": ["The formation energy is relative to fcc Pd (ferromagnetic in r²SCAN, unlike the real metal; the moments lower it by about 10 meV per atom) and orthorhombic S₈.", "The relaxed crystal is itself among the listed phases, one from the Materials Project, and the Materials Project or the COD lists a sample in its space group.", "No lower state came from starting with parallel spins.", "Its electrons could fill whole bands, but these overlap the next by at least 1.01 eV."]}, "run_times": {"relaxation_and_ground_state": ["r²SCAN single point, 5 runs (8 atoms): from 5 s (320 k-points, light settings) to 33 s (96 k-points, spin-polarised) on 4 vCPUs, summing to 96 s.", "r²SCAN relaxation (8 atoms, 320 k-points, 7 steps): 18 s on 16 vCPUs (AMD EPYC).", "r²SCAN single point with band energies (8 atoms, 360 k-points, bands at 316 k-points): 7 s on 16 vCPUs (AMD EPYC).", "Together these used 13 vCPU-minutes."]}}